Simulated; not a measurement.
{"title": "SiH₃Cl(g) → SiH₂Cl* + H*, at the two atoms of one dimer (bare Ge and bare Ge) on otherwise H-covered Si(001)-2×1", "sort": "dissociative adsorption", "process": "epitaxy on Si from the vapour, or its doping, pretreatment or contamination", "equation": "SiH₃Cl(g) → SiH₂Cl* + H*", "surface": "H-covered Si(001)-2×1: rows of dimers, eight to a cell. Each dangling bond bears H, except at the reacting site. The site is the two atoms of one dimer (Ge and Ge), which are bare. What it costs to uncover a site isn't counted. In the equation, * marks a group on the surface.", "molecules": ["chlorosilane"], "series": [{"series": "dissociative adsorption, as the reaction changes (crystal: Si; face: (001)-2×1; cover of the other sites: H; at the two atoms of one dimer (bare Ge and bare Ge))", "what_changes": "the reaction", "here": "SiH₃Cl(g) → SiH₂Cl* + H*"}, {"series": "dissociative adsorption, as the site's atoms change (reaction: SiH₃Cl(g) → SiH₂Cl* + H*; crystal: Si; face: (001)-2×1; cover of the other sites: H; site: the two atoms of one dimer)", "what_changes": "the site's atoms", "here": "at the two atoms of one dimer (bare Ge and bare Ge)"}, {"series": "dissociative adsorption, as the cover of the other sites changes (reaction: SiH₃Cl(g) → SiH₂Cl* + H*; crystal: Si; face: (001)-2×1; at the two atoms of one dimer (bare Ge and bare Ge))", "what_changes": "the cover of the other sites", "here": "H"}], "method": {"slab": "The slab has 7 atomic layers, and was built at the bulk's r²SCAN+rVV10 lattice constants. Its lowest two layers are held, as is the underside's ending of H. The top's reconstruction and cover were chosen, and weren't tested against others. For this record DFT relaxed all but the 64 held atoms of the slab's 158 (Ge₂Si₁₁₀H₄₆), in a periodic cell of 15.37 by 15.37 Å at 90° (2.36 nm²) that is 27.5 Å high.", "dft": "Plane-wave PAW DFT in our DFT code, with a cutoff of 510 eV (around which the plane waves fade out), the single k-point (0.25, 0.25), Gaussian smearing of 0.02 eV and a dipole correction. Each gas is one molecule in a box, at the same cutoff. Structures were converged on r²SCAN+rVV10's own forces, to 0.03 eV/Å unless a doubt says otherwise, by our optimiser, in which a learned potential only chooses the next point. Each energy is then a single point with a search for lower electronic states, magnetic ones included. The values in HSE06-D3(BJ), rev-vdW-DF2, RPBE and ωB97M-V are such single points on r²SCAN+rVV10's structures, and not those methods' own minima or saddles. RPBE has no dispersion term, so can put a state that dispersion binds, as it does a large adsorbed molecule, far too high.", "search": "Paths were searched with the potential PET-MAD (PET-MAD-S 1.6, learned from r²SCAN without spin), with D3(BJ) added. From 2 choices of reacting atoms it relaxed 107 poses with the bonds half made, tried to climb from 16 of them to saddles, and drove the bonds from 10 other starts, and found 12 paths, repeats included. 3 of the lowest paths were then tried in DFT. The record gives one that runs downhill from the gas if there is one, and otherwise the lowest, preferring those without side reactions. Each saddle has a negative curvature in DFT, and was followed down on both sides. A lower path, or another reaction altogether, may exist. Any barrier between the gas and the path's start wasn't searched for in DFT.", "zero_point_terms": "They are harmonic, from the vibrations of 11 atoms at and around the reacting bonds, with all the others held. Each is for r²SCAN+rVV10's own states, and needn't suit a method whose value is between others.", "warnings": "The optimiser's points go through the program's interface for dynamics, which can warn of a trajectory's energy whenever the search jumps to an unrelated structure. A real change of electronic state at a given structure shows against its single point, and is then listed as a doubt."}, "known_errors": ["This sort of step missed our check against measurements. Against 3 measured activation energies of hydrides' and HCl's sticking on Si(001) and Ge(001), with zero-point terms added and the lowest of our mechanisms for each, r²SCAN+rVV10 was off by 0.33 eV on average (98% of their mean size), and too low in each. On the same structures the error was 0.26 eV (77%) in HSE06-D3(BJ), 0.21 eV (62%) in rev-vdW-DF2, 0.19 eV (57%) in RPBE. An apparent activation energy of sticking is only a rough measure of the saddle's energy from the gas.", "In 94 random steps of this kind, a second search with two to four times the tries found a path more than 0.1 eV lower, or one with no barrier, in 6, where barriers averaged 1.0 eV. Six slower ones hadn't ended, and neither search can find a mechanism that wasn't among its routes.", "On our structures, mostly of non-metals, VASP's single points repeated 133 of r²SCAN+rVV10's barriers to 0.008 eV on average (1% of their mean size), and 159 reaction energies to 0.012 eV (1%). A finer k-mesh moved such values by under 0.01 eV on average (under 1%), and by 0.17 eV at most.", "Energies are electronic ones, extrapolated to no smearing, with no zero-point, thermal or entropy terms and no spin–orbit coupling. They hold for this slab and coverage, and the slab's size wasn't varied for this case."], "reacting_bonds": {"site_and_mechanism": "SiH₂Cl goes to a surface Ge atom and H to the other", "bonds_to_form": ["Si159–Ge12", "H161–Ge11"], "bonds_to_break": ["Si159–H161"]}, "outcome": "One saddle was found on the path.", "values": [{"quantity": "barrier", "definition": "The energy of the saddle less that of the path's start.", "eV": {"r²SCAN+rVV10": 0.34, "HSE06-D3(BJ)": 0.38, "rev-vdW-DF2": 0.47, "RPBE": 0.51, "ωB97M-V": 0.52}, "agreement": "The slab's 4 methods with dispersion span 0.18 eV, or 53% of r²SCAN+rVV10's value.", "zero_point_term_to_add_eV": {"r²SCAN+rVV10": -0.04}}, {"quantity": "saddle's energy from the gas", "definition": "The energy of the saddle less that of the reactants apart. It's negative where the saddle lies below the gas's level.", "eV": {"r²SCAN+rVV10": -0.03, "HSE06-D3(BJ)": -0.1, "rev-vdW-DF2": 0.14, "RPBE": 0.57, "ωB97M-V": 0.1}, "agreement": "The slab's 4 methods with dispersion disagree on the sign, and span 0.24 eV.", "zero_point_term_to_add_eV": {"r²SCAN+rVV10": -0.02}}, {"quantity": "reverse barrier", "definition": "The energy of the saddle less that of the path's end.", "eV": {"r²SCAN+rVV10": 1.84, "HSE06-D3(BJ)": 1.9, "rev-vdW-DF2": 1.7, "RPBE": 1.66, "ωB97M-V": 2.09}, "agreement": "The slab's 4 methods with dispersion span 0.39 eV, or 21% of r²SCAN+rVV10's value.", "zero_point_term_to_add_eV": {"r²SCAN+rVV10": -0.05}}, {"quantity": "largest rise", "definition": "Each method's own largest rise from one state to a later one, between the reactants and the products, among the states that it calculated. In r²SCAN+rVV10 it's from the path's start to the saddle.", "eV": {"r²SCAN+rVV10": 0.34, "HSE06-D3(BJ)": 0.38, "rev-vdW-DF2": 0.47, "RPBE": 0.57, "ωB97M-V": 0.52}, "agreement": "The slab's 4 methods with dispersion span 0.18 eV, or 53% of r²SCAN+rVV10's value.", "zero_point_term_to_add_eV": {"r²SCAN+rVV10": -0.04}}, {"quantity": "adsorption energy", "definition": "The energy of the path's start less that of the reactants apart. It's negative where the gas binds, before it reacts. Only places near the reacting sites were searched.", "eV": {"r²SCAN+rVV10": -0.38, "HSE06-D3(BJ)": -0.48, "rev-vdW-DF2": -0.33, "RPBE": 0.06, "ωB97M-V": -0.42}, "agreement": "The slab's 4 methods with dispersion agree on the sign, and span 0.15 eV, or 39% of r²SCAN+rVV10's value. RPBE, without dispersion, has the opposite sign to r²SCAN+rVV10.", "zero_point_term_to_add_eV": {"r²SCAN+rVV10": 0.02}}, {"quantity": "reaction energy", "definition": "The energy of the path's end less that of the reactants apart. It's negative where the step releases energy. The product is the minimum in which this path ends, and may not be the lowest.", "eV": {"r²SCAN+rVV10": -1.88, "HSE06-D3(BJ)": -2.0, "rev-vdW-DF2": -1.56, "RPBE": -1.09, "ωB97M-V": -1.99}, "agreement": "The slab's 4 methods with dispersion agree on the sign, and span 0.44 eV, or 23% of r²SCAN+rVV10's value. RPBE, without dispersion, has the same sign as r²SCAN+rVV10.", "zero_point_term_to_add_eV": {"r²SCAN+rVV10": 0.02}}], "rate_constants": {"about": "log₁₀ of rates in s⁻¹ over one saddle at one site, by harmonic transition-state theory. Each takes its method's energies, and r²SCAN+rVV10's quantum vibrations of the atoms that the zero-point terms cover, with those under 50 cm⁻¹ raised to that. The spread is that of the methods with dispersion. It isn't the whole error, since tunnelling, other paths, anharmonic motion and the other atoms' entropy are left out. None is given where a barrier is too low for the theory, or from a molecule that the method binds by under 3kT. They haven't been checked against measurements, and aren't rates of growth or etching.", "tables": [{"of": "From the gas over the saddle. It's for a free site and an ideal gas at 1 Torr, and holds while adsorbed molecules mostly desorb again. None is given where they would mostly fill the site.", "rates": [{"celsius": 400, "log10_per_second": {"r²SCAN+rVV10": 1.8, "HSE06-D3(BJ)": 2.3, "rev-vdW-DF2": 0.5, "RPBE": -2.7, "ωB97M-V": 0.8}, "spread_in_decades": 1.8}, {"celsius": 600, "log10_per_second": {"r²SCAN+rVV10": 1.9, "HSE06-D3(BJ)": 2.2, "rev-vdW-DF2": 0.9, "RPBE": -1.6, "ωB97M-V": 1.1}, "spread_in_decades": 1.3}, {"celsius": 800, "log10_per_second": {"r²SCAN+rVV10": 2.0, "HSE06-D3(BJ)": 2.3, "rev-vdW-DF2": 1.2, "RPBE": -0.8, "ωB97M-V": 1.4}, "spread_in_decades": 1.1}, {"celsius": 1000, "log10_per_second": {"r²SCAN+rVV10": 2.1, "HSE06-D3(BJ)": 2.3, "rev-vdW-DF2": 1.4, "RPBE": -0.3, "ωB97M-V": 1.5}, "spread_in_decades": 0.9}]}, {"of": "From the path's start over the saddle. The molecule can desorb instead, so this doesn't rank gases by how readily they react.", "rates": [{"celsius": 400, "log10_per_second": {"r²SCAN+rVV10": 9.8, "HSE06-D3(BJ)": 9.5, "rev-vdW-DF2": 8.9, "RPBE": null, "ωB97M-V": 8.5}, "spread_in_decades": 1.3}, {"celsius": 600, "log10_per_second": {"r²SCAN+rVV10": 10.4, "HSE06-D3(BJ)": 10.1, "rev-vdW-DF2": 9.6, "RPBE": null, "ωB97M-V": 9.4}, "spread_in_decades": 1.0}, {"celsius": 800, "log10_per_second": {"r²SCAN+rVV10": 10.7, "HSE06-D3(BJ)": 10.5, "rev-vdW-DF2": 10.1, "RPBE": null, "ωB97M-V": 9.9}, "spread_in_decades": 0.8}, {"celsius": 1000, "log10_per_second": {"r²SCAN+rVV10": 10.9, "HSE06-D3(BJ)": 10.8, "rev-vdW-DF2": null, "RPBE": null, "ωB97M-V": 10.3}}]}, {"of": "Backwards from the path's end over the saddle.", "rates": [{"celsius": 400, "log10_per_second": {"r²SCAN+rVV10": -0.8, "HSE06-D3(BJ)": -1.2, "rev-vdW-DF2": 0.3, "RPBE": 0.6, "ωB97M-V": -2.6}, "spread_in_decades": 2.9}, {"celsius": 600, "log10_per_second": {"r²SCAN+rVV10": 2.4, "HSE06-D3(BJ)": 2.0, "rev-vdW-DF2": 3.2, "RPBE": 3.4, "ωB97M-V": 1.0}, "spread_in_decades": 2.2}, {"celsius": 800, "log10_per_second": {"r²SCAN+rVV10": 4.3, "HSE06-D3(BJ)": 4.1, "rev-vdW-DF2": 5.0, "RPBE": 5.2, "ωB97M-V": 3.2}, "spread_in_decades": 1.8}, {"celsius": 1000, "log10_per_second": {"r²SCAN+rVV10": 5.7, "HSE06-D3(BJ)": 5.4, "rev-vdW-DF2": 6.2, "RPBE": 6.4, "ωB97M-V": 4.7}, "spread_in_decades": 1.5}]}]}, "states": {"about": "All of these are r²SCAN+rVV10's, unless a key names another method. An atom's number is its place in the cell, and a bonded neighbour is any atom within about 1.3 times the sum of the covalent radii, which at a saddle can be a mere contact. Energies count from the surface before the step, with any arriving gas far away. An imaginary wavenumber is from DFT's curvature along a direction that the optimiser's model gave, so its size is a lower limit. Stiff vibrations are the harmonic ones above 1300 cm⁻¹, of the atoms around the reacting bonds alone. Bader's charges are left out where their basins were doubtful, and on a slab with covalent bonds between like atoms, where their signs can mislead. Löwdin's are on another scale, and are too positive by the electrons that their orbitals miss, as their mean shows. A slab's gap and edges are those of the whole thin slab at its k-points, surface states and underside included, so they aren't the material's own. Those points omit Γ, so they can overstate even the slab's gap, and serve only to compare states. Where a molecule has no bound empty level, its LUMO is a state of its box. The dipole is the whole cell's, and is positive where its positive end is on top.", "in_order": [{"state": "the surface before the step", "is": "a minimum", "bonded_neighbours_Å": {"Ge11": "Si23 2.38, Si27 2.38, Ge12 2.48", "Ge12": "Si24 2.47, Si28 2.47, Ge11 2.48"}, "loewdin_charges_e": {"Ge11": 0.19, "Ge12": -0.16, "mean of all atoms": 0.04}, "gap_eV": {"r²SCAN+rVV10": 1.22, "HSE06-D3(BJ)": 1.64}, "band_edges_from_the_vacuum_eV": {"r²SCAN+rVV10": {"highest_filled": -5.28, "lowest_empty": -4.06}, "HSE06-D3(BJ)": {"highest_filled": -5.48, "lowest_empty": -3.83}}, "dipole_e_Å": 0.16}, {"state": "the arriving gas", "is": "a molecule of SiH₃Cl", "lengths_Å": {"Si159–H161": 1.48}, "stiff_vibrations_per_cm": [2246, 2255, 2256], "bonded_neighbours_Å": {"Si159": "H162 1.48, H161 1.48, H163 1.48, Cl160 2.05", "H161": "Si159 1.48"}, "loewdin_charges_e": {"Si159": 0.8, "H161": -0.08, "mean of all atoms": 0.06}, "homo_lumo_gap_eV": {"r²SCAN+rVV10": 7.31, "HSE06-D3(BJ)": 7.88}}, {"state": "the path's start", "is": "a minimum", "energy_eV": -0.38, "lengths_Å": {"Si159–Ge12": 3.6, "H161–Ge11": 1.99, "Si159–H161": 1.53}, "stiff_vibrations_per_cm": [1921, 2269, 2293], "bonded_neighbours_Å": {"Ge11": "Si27 2.39, Si23 2.39, Ge12 2.51", "Ge12": "Si24 2.46, Si28 2.46, Ge11 2.51", "Si159": "H163 1.47, H162 1.47, H161 1.53, Cl160 2.05", "H161": "Si159 1.53"}, "loewdin_charges_e": {"Ge11": 0.15, "Ge12": -0.2, "Si159": 0.82, "H161": -0.08, "mean of all atoms": 0.04}, "gap_eV": {"r²SCAN+rVV10": 1.6, "HSE06-D3(BJ)": 2.02}, "dipole_e_Å": 0.27}, {"state": "the saddle", "is": "a saddle", "energy_eV": -0.03, "lengths_Å": {"Si159–Ge12": 2.63, "H161–Ge11": 1.66, "Si159–H161": 1.76}, "angles_deg": {"H161–Si159–Ge12": 84, "Si159–H161–Ge11": 116}, "imaginary_wavenumber_per_cm": 133, "stiff_vibrations_per_cm": [1609, 2199, 2250], "bonded_neighbours_Å": {"Ge11": "H161 1.66, Si23 2.38, Si27 2.38, Si159 2.90, Ge12 2.49", "Ge12": "Si24 2.41, Si28 2.41, Si159 2.63, Ge11 2.49", "Si159": "H162 1.48, H163 1.48, H161 1.76, Cl160 2.13, Ge12 2.63, Ge11 2.90", "H161": "Ge11 1.66, Si159 1.76"}, "loewdin_charges_e": {"Ge11": 0.11, "Ge12": -0.2, "Si159": 0.76, "H161": -0.04, "mean of all atoms": 0.04}, "gap_eV": {"r²SCAN+rVV10": 1.87, "HSE06-D3(BJ)": 2.29}, "dipole_e_Å": -0.07}, {"state": "the path's end", "is": "a minimum", "energy_eV": -1.88, "lengths_Å": {"Si159–Ge12": 2.37, "H161–Ge11": 1.54, "Si159–H161": 3.9}, "stiff_vibrations_per_cm": [2069, 2207, 2221], "bonded_neighbours_Å": {"Ge11": "H161 1.54, Si27 2.39, Si23 2.39, Ge12 2.49", "Ge12": "Si159 2.37, Si28 2.39, Si24 2.40, Ge11 2.49", "Si159": "H162 1.48, H163 1.48, Cl160 2.07, Ge12 2.37", "H161": "Ge11 1.54"}, "loewdin_charges_e": {"Ge11": 0.06, "Ge12": -0.1, "Si159": 0.66, "H161": -0.01, "mean of all atoms": 0.04}, "gap_eV": {"r²SCAN+rVV10": 1.99, "HSE06-D3(BJ)": 2.44}, "dipole_e_Å": 0.1}]}, "structures": {"about": "Positions in Å of the reacting groups and the atoms that hold them, with the vacuum along +z. The slab is periodic in its plane, so two bonded atoms may be printed a cell apart. The minima and saddles are r²SCAN+rVV10's.", "the path's start": "Ge11 8.69 7.69 14.69; Ge12 11.10 7.69 15.39; Si23 7.79 5.70 13.73; Si24 11.42 5.82 13.81; Si27 7.78 9.68 13.74; Si28 11.42 9.55 13.81; Si159 8.41 7.59 17.78; Cl160 6.88 7.51 19.13; H161 7.71 7.69 16.43; H162 9.21 8.82 17.98; H163 9.18 6.34 17.81", "the saddle": "Ge11 8.54 7.69 14.75; Ge12 10.99 7.69 15.18; Si23 7.78 5.67 13.74; Si24 11.43 5.77 13.79; Si27 7.78 9.71 13.73; Si28 11.43 9.61 13.79; Si159 9.64 7.56 17.43; Cl160 8.00 7.30 18.77; H161 8.23 7.70 16.39; H162 10.13 8.88 17.87; H163 10.35 6.31 17.77", "the path's end": "Ge11 8.36 7.69 15.02; Ge12 10.85 7.69 15.03; Si23 7.79 5.73 13.77; Si24 11.42 5.74 13.76; Si27 7.79 9.64 13.76; Si28 11.43 9.64 13.76; Si159 11.62 7.62 17.27; Cl160 10.48 6.23 18.29; H161 7.81 7.70 16.46; H162 11.45 8.93 17.95; H163 13.04 7.19 17.36"}, "run_times": ["relaxations with the learned potential PET-MAD and D3(BJ) (158 atoms): 49 s on 8 vCPUs (AMD EPYC).", "search for the step's paths with the learned potential PET-MAD and D3(BJ) (163 atoms): 1,212 s on 16 vCPUs (Intel Xeon).", "r²SCAN+rVV10 relaxation in our DFT code, with the learned potential PET-MAD choosing the steps, 4 runs (158 to 163 atoms): 65 to 169 s each on 16 vCPUs (AMD EPYC, Intel Xeon).", "r²SCAN+rVV10 single point in our DFT code, with a search for lower electronic states, 7 runs (158 to 163 atoms): 97 to 183 s each on 16 vCPUs (AMD EPYC, Intel Xeon).", "r²SCAN+rVV10 relaxation of a molecule in our DFT code, with the learned potential PET-MAD choosing the steps (5 atoms): 15 s on 8 vCPUs (AMD EPYC).", "r²SCAN+rVV10 single point of a molecule in our DFT code, with a search for lower electronic states (5 atoms): 17 s on 8 vCPUs (AMD EPYC).", "r²SCAN+rVV10 search for saddles and their ends in our DFT code, with the learned potential PET-MAD choosing the steps (163 atoms): 1,171 s on 16 vCPUs (AMD EPYC).", "rev-vdW-DF2 single point of a molecule in our DFT code, with a search for lower electronic states (5 atoms): 19 s on 8 vCPUs (AMD EPYC).", "RPBE single point of a molecule in our DFT code, with a search for lower electronic states (5 atoms): 10 s on 8 vCPUs (AMD EPYC).", "HSE06-D3(BJ) single point of a molecule in our DFT code, with a search for lower electronic states (5 atoms): 18 s on 8 vCPUs (AMD EPYC).", "ωB97M-V single point of a molecule in our DFT code, with a search for lower electronic states (5 atoms): 72 s on 8 vCPUs (AMD EPYC).", "rev-vdW-DF2 single point in our DFT code, with a search for lower electronic states (158 atoms): 64 s on 16 vCPUs (AMD EPYC).", "RPBE single point in our DFT code, with a search for lower electronic states (158 atoms): 59 s on 16 vCPUs (AMD EPYC).", "HSE06-D3(BJ) single point in our DFT code, with a search for lower electronic states (158 atoms): 24 s on one H200.", "ωB97M-V single point in our DFT code, with a search for lower electronic states (158 atoms): 78 s on one H200.", "rev-vdW-DF2 single points on 3 structures in our DFT code, with a search for lower electronic states (163 atoms): 309 s on 16 vCPUs (AMD EPYC).", "RPBE single points on 3 structures in our DFT code, with a search for lower electronic states (163 atoms): 254 s on 16 vCPUs (AMD EPYC).", "HSE06-D3(BJ) single points on 3 structures in our DFT code, with a search for lower electronic states (163 atoms): 75 s on one H100.", "ωB97M-V single points on 3 structures in our DFT code, with a search for lower electronic states (163 atoms): 224 s on one H100.", "r²SCAN+rVV10 force constants by finite differences in our DFT code, 4 runs (158 to 163 atoms): 391 to 1,049 s each on 16 vCPUs (AMD EPYC).", "r²SCAN+rVV10 force constants by finite differences in our DFT code (5 atoms): 81 s on 8 vCPUs (AMD EPYC)."]}